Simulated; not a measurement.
{"material": "amorphous Fe₇₃B₁₆Cr₆Si₅", "nominal_atomic_percent": {"B": 16.0, "Cr": 6.0, "Fe": 73.0, "Si": 5.0}, "how_its_cells_were_made": "The learned potential PET-OMat-S 1.0 cooled 4 melts of about 100 atoms (starting temperature 2400 to 2700 K) at 67 to 74 K/ps, with its pressure corrected to DFT's, to 45% of their starting temperature, and then to 300 K in a few ps. VASP, in r²SCAN at one k-point, with collinear spin from a ferromagnetic start, then relaxed each glass's atoms and volume at 0 K. So fast a quench leaves more disorder than a real glass has, and the composition may really crystallise or unmix.", "cell": "Number 3 of 4. One cell's values scatter about the glass's.", "atoms_in_the_cell": {"B": 16, "Cr": 6, "Fe": 73, "Si": 5}, "structure": {"method": "A learned potential's quench, relaxed in r²SCAN by VASP.", "cubic_cell_side_angstrom": 10.282, "positions_angstrom": {"B": [[8.92, 7.8, 4.97], [0.22, 7.21, 2.05], [9.29, 7.51, 9.08], [5.54, 6.9, 6.9], [3.0, 9.24, 1.63], [4.66, 9.99, 8.17], [6.26, 10.18, 0.51], [5.81, 7.4, 0.94], [8.55, 5.51, 6.51], [8.11, 8.75, 6.19], [2.38, 2.3, 1.35], [1.0, 1.1, 8.92], [7.74, 5.84, 3.36], [10.19, 10.28, 1.14], [6.94, 2.72, 6.07], [3.51, 3.86, 4.96]], "Cr": [[8.76, 1.61, 8.68], [4.36, 0.91, 0.18], [6.18, 8.94, 7.09], [4.98, 3.5, 6.44], [7.08, 9.34, 4.37], [5.11, 2.76, 3.86]], "Fe": [[1.29, 9.19, 6.69], [4.67, 8.8, 10.05], [7.62, 7.05, 7.81], [4.54, 4.07, 9.07], [5.95, 6.77, 3.03], [0.21, 9.57, 9.36], [4.21, 4.89, 3.03], [0.73, 7.39, 4.29], [9.23, 5.3, 8.49], [10.2, 0.93, 6.89], [2.66, 9.93, 8.85], [0.64, 5.26, 6.66], [2.11, 1.36, 7.26], [7.69, 6.4, 0.67], [4.52, 2.89, 1.52], [1.31, 7.24, 8.38], [0.92, 9.14, 2.53], [5.61, 6.61, 9.04], [7.93, 0.7, 6.35], [8.69, 2.45, 2.24], [6.64, 2.33, 0.22], [6.48, 0.43, 8.82], [5.32, 5.31, 0.86], [2.73, 3.62, 7.17], [0.14, 6.19, 0.13], [8.25, 0.37, 0.44], [2.07, 5.21, 4.75], [5.66, 1.04, 6.26], [4.32, 1.77, 8.08], [1.66, 5.85, 2.43], [7.14, 4.39, 4.73], [9.34, 5.71, 4.7], [2.44, 2.49, 9.58], [8.87, 0.02, 2.76], [3.78, 7.14, 1.48], [3.69, 5.71, 7.38], [0.02, 1.83, 0.25], [6.57, 5.01, 7.14], [9.82, 9.56, 4.93], [1.67, 4.85, 9.01], [1.07, 2.93, 5.61], [3.6, 9.92, 6.35], [8.69, 7.64, 3.03], [7.1, 8.82, 1.82], [7.13, 6.88, 5.35], [2.49, 7.28, 5.98], [6.89, 4.09, 2.2], [8.92, 3.39, 6.37], [9.36, 8.39, 0.78], [10.24, 3.82, 3.71], [3.29, 0.83, 2.66], [4.86, 8.98, 2.52], [7.12, 8.47, 9.75], [3.88, 8.06, 7.84], [4.92, 8.15, 5.15], [6.27, 1.0, 2.28], [6.75, 2.71, 8.07], [2.96, 4.54, 0.85], [9.33, 5.31, 2.14], [1.88, 0.38, 0.66], [1.76, 7.97, 0.51], [1.5, 0.67, 4.79], [8.6, 9.38, 8.09], [2.41, 3.22, 3.2], [0.75, 3.79, 1.26], [0.71, 1.51, 2.63], [2.73, 9.15, 4.09], [4.82, 5.66, 5.27], [0.38, 3.09, 8.19], [7.25, 1.85, 4.24], [9.79, 7.44, 6.81], [8.88, 3.82, 0.13], [3.43, 1.82, 5.31]], "Si": [[4.92, 0.19, 4.27], [3.42, 6.96, 3.77], [9.53, 1.66, 4.6], [3.29, 6.44, 9.61], [6.91, 4.64, 9.47]]}}, "density": {"method": "The volume that VASP's r²SCAN gave after the learned potential's quench.", "known_error": "Against 31 measured amorphous metals it was 3% high on average, and its root-mean-square error in a change was 9%.", "g_per_cm3": 7.18}}